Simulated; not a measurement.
{"property": "capture of carriers at a defect's level", "host": "wurtzite AlN", "formula": "AlN", "space_group": "P6_3mc", "defect": "Ge on a site of Al next to a vacancy of N", "symbol": "Ge_Al–v_N", "level": "(-1/-2)", "method": "Every value is calculated by DFT, and not measured, in our plane-wave PAW DFT code. Each is under its method's name: the screened hybrid HSE06; DD-r²SCAN, which is r²SCAN with a share of 1/ε∞ = 0.236 of unscreened exact exchange; the middle-range hybrid HISS; or plain r²SCAN, whose gap is too narrow. The cell has 160 sites, on r²SCAN's lattice, with one mean-value k-point and smooth cutoffs centred on 480 eV (HSE06 and HISS) and 510 eV (DD-r²SCAN and r²SCAN). Each charge's start came from a search of many sites, shapes and spins in r²SCAN and HSE06, on an earlier build. HSE06 relaxed those starts. To find two states that a downhill path joins, one charge's structure is then given the other charge and relaxed. Each method relaxed both states at those spins, and followed each along the line through the minima, with closed shells kept unpolarised. Lower electronic states were searched for at both minima's structures, and not at the other points. The points take a looser SCF tolerance than the default, which moved a test's energy by under 0.2 meV. Where the carrier leaves its orbital on the defect, the difference of the two curves is extended as a straight line. Levels have Kumagai and Oba's correction (Phys. Rev. B 89, 195205), and count from that method's own band edges. The ions beyond the cell are added, as a second vibration that a point charge displaces, to the relaxation energies, Huang–Rhys factors, light, barriers and cross-sections. Cross-sections follow Alkauskas, Yan and Van de Walle (Phys. Rev. B 90, 075202), on each method's anharmonic curves. All take HSE06's electron–phonon coupling with the bands within 26 meV of the edge, uncorrected for the cell's charge, and a point charge's Sommerfeld factor at HSE06's harmonic mean mass. That analysis is by our own code. There is no spin–orbit coupling, dispersion term, vibrational entropy or narrowing of the gap by vibrations.", "lab_check": {"result": "This kind missed most of the marks that were set before it was compared with measurements. Only its levels passed. The figures are HSE06's, mostly for Si, Ge and GaN, and no gate oxide or silicon nitride was checked.", "levels": "Passed in HSE06 and DD-r²SCAN, and missed in the other two. 55 of 57 were found, and missed by 0.13 eV on average (10% of the gap), and by up to 0.67. DD-r²SCAN's missed by 0.13, HISS's by 0.18 and r²SCAN's by 0.28. Differences within a host missed by 0.14 eV, which is 90% of their mean size, though those over 0.2 eV had the right sign in 93% of pairs. The only three in oxides (Ga₂O₃ and ZnO) were all about 0.4 eV too shallow (34 to 71% of their depth). HSE06's gaps of GaN and AlN are 8% too narrow, and the other hybrids' 5 to 16% too wide. Oxides' gaps may be further off.", "relaxation_energies": "Missed. 20 were too large by 0.17 eV on average (53% of the measured mean), as an offset and not a factor, and the other hybrids' were larger still. In GaN about 0.07 eV of that comes from how the measured ones are defined. Changes within a host were good to 28%, and those over 0.1 eV had the right sign in 96% of pairs. Ten phonon energies were 37% too low, largely as they leave out the ions beyond the cell.", "light": "Missed. All 16 energies were too low, by 0.45 eV on average (17%; DD-r²SCAN's missed by 12% and HISS's by 11%) and by up to 1.3 in ZnO, though changes over 0.2 eV within a host all had the right sign. Ten widths in GaN were within 11% on average, but their order was unreliable.", "cross_sections": "Missed badly. 30 of 44 got a value. The 16 that release under three times their relaxation energy were off by a median factor of 10, and by up to 10⁵. The other 14 were off by a median factor of about 6,000, and by up to 10¹⁰ or more, nearly all too low, as were all 7 at attractive centres.", "barriers": "Missed. The cross-sections' own had a value for only 11, which missed by 0.02 eV on average, or as much as their size. Of the 16 classical barriers on the curves, 8 were under 0.1 eV, and the rest were 0.12 to 2.3 eV. So a high barrier or a small cross-section here doesn't show that the real capture is slow."}, "known_error": "A random sample, of 69 levels of 25 defects, was repeated in HSE06 in a cell about twice as large, at one k-point. In gaps over 2 eV the levels moved by 0.3% of the gap on average, the relaxation energies by 1.5% of their mean and the barriers by 5% of theirs. In narrower gaps those were 1.3%, 7% and 27%, the last mostly in a few cases. Cross-sections typically moved under twofold, but at worst by over 10⁵ (in Ge). By the later, fuller set of those repeats, about one in nine distances between the minima, and one in seven Huang–Rhys factors, moved by 10% or more. Searching 26 crossings in all coordinates changed their barriers by about 20% of their mean, and lowered 5 by over 0.1 eV. In a small cell, VASP's HSE06 repeated 172 sums of the two relaxation energies to 0.3% of their mean in the wider gaps, and to 0.5% in the narrower. In one more it ended in another electronic state, and was 55% higher. A barrier that rests on an extended curve is rough. Searching 61 defects again, with three times the random moves, found a lower state at 7 of their 183 stable charges (4%).", "definitions": "Q is the mass-weighted distance along the straight line from the higher charge's minimum (x = 0) to the lower's (x = 1). A charge's relaxation energy is its energy at the other's structure above its own minimum. Its phonon energy is from the cell's curvature along Q about that minimum, and its Huang–Rhys factor counts the phonons in its relaxation. A barrier on the curves is the least classical energy at which the two states meet, with the carrier at its band's edge. Tunnelling or a crossing off the line can make a real activation energy far lower, and a repulsive centre's field adds to it. Marcus's is (released − λ)²/4λ, for the mean relaxation energy λ, where the two are within twofold. A capture is inverted if it releases more than the final charge's relaxation energy. Light's energies are vertical ones, between the level and that band's edge. They're given where they lie in the gap and both charges keep the carrier on the defect, and don't show that it glows. A width is at half height, for a Gaussian. It takes one vibration along the line for all those in the cell, and so is narrower than they would give wherever soft and stiff ones both take part. A cross-section is for direct capture by many phonons alone, into one final structure, and is the coefficient over √(3kT/m), with the density-of-states mass. It leaves out capture through excited or hydrogen-like states, other vibrations, Auger capture and light, so a real one can be far larger. The carrier is taken to be in its band, though many oxides trap holes by themselves. A host's atom between the sites, with an empty site beside it, has sometimes just swung aside by about 1 Å, with its bonds whole. A small v is a vacancy.", "notes_with_values_in_HSE06_unless_they_name_another_method": ["Some of these results are doubtful; see the notes after them."], "band_gap_eV": {"HSE06": 5.59, "DD-r²SCAN": 6.65, "HISS": 6.62, "r²SCAN": 4.91}, "level_above_valence_band_eV": {"HSE06": 4.18, "DD-r²SCAN": 4.68, "HISS": 4.61, "r²SCAN": 3.64}, "distance_between_the_minima_u½Å": {"HSE06": 2.95, "DD-r²SCAN": 3.11, "HISS": 3.21, "r²SCAN": 2.92}, "longest_move_of_an_atom_Å": {"HSE06": 0.28, "DD-r²SCAN": 0.29, "HISS": 0.3, "r²SCAN": 0.3}, "part_of_each_relaxation_energy_from_ions_beyond_the_cell_eV": 0.2, "states": [{"charge": -1, "net_spin_μB": 1, "structure_in_HSE06": "One Ge lies 0.81 Å from a 4-fold site of Al, with 3 N at 2.17 to 2.65 Å and 3 Al at 2.46 to 2.58 Å. A 4-fold site of N is empty, 1.10 Å from the Ge.", "relaxation_energy_eV": {"HSE06": 0.94, "DD-r²SCAN": 0.99, "HISS": 1.01, "r²SCAN": 0.92}, "phonon_energy_meV": {"HSE06": 29, "DD-r²SCAN": 28, "HISS": 28, "r²SCAN": 29}, "Huang_Rhys_factor": {"HSE06": 27.0, "DD-r²SCAN": 30.0, "HISS": 31.0, "r²SCAN": 27.0}}, {"charge": -2, "net_spin_μB": 0, "structure_in_HSE06": "A 4-fold site of Al is empty, 1.04 Å from the Ge.", "relaxation_energy_eV": {"HSE06": 0.98, "DD-r²SCAN": 1.07, "HISS": 1.14, "r²SCAN": 0.97}, "phonon_energy_meV": {"HSE06": 28, "DD-r²SCAN": 29, "HISS": 29, "r²SCAN": 27}, "Huang_Rhys_factor": {"HSE06": 29.0, "DD-r²SCAN": 32.0, "HISS": 34.0, "r²SCAN": 30.0}}], "electron_capture": {"reaction": "Ge_Al–v_N(-1) + e⁻ → Ge_Al–v_N(-2)", "centre": "repulsive", "energy_released_eV": {"HSE06": 1.41, "DD-r²SCAN": 1.97, "HISS": 2.01, "r²SCAN": 1.27}, "barrier_on_the_curves_eV": {"HSE06": 0.06, "r²SCAN": 0.02}, "Marcus's_barrier_eV": {"HSE06": 0.05, "DD-r²SCAN": 0.21, "HISS": 0.2, "r²SCAN": 0.03}, "emitted_light_eV": {"HSE06": 0.43, "DD-r²SCAN": 0.9, "HISS": 0.87, "r²SCAN": 0.3}, "its_width_at_0_K_eV": {"DD-r²SCAN": 0.49, "HISS": 0.5}, "absorbed_light_that_frees_the_carrier_eV": {"HSE06": 2.35, "DD-r²SCAN": 2.96, "HISS": 3.02, "r²SCAN": 2.19}, "doubts_on_the_cross_section": "The coupling along the line is very weak, as it is where symmetry forbids it, so other vibrations, or a band just past the edge, may carry the capture. With the coupling at Ge_Al–v_N(-1) instead, HSE06 gives 3.3e-22 cm².", "direct_multiphonon_cross_section_at_300_K_cm²": {"HSE06": 2.8e-20, "DD-r²SCAN": 6.3e-22, "HISS": 8.6e-22, "r²SCAN": 5.8e-20}, "its_range_among_the_hybrids_in_decades": 1.6, "in_HSE06": {"coupling_eV_per_u½Å": 0.0011, "coupling_taken_at": "Ge_Al–v_N(-2)", "Sommerfeld_factor_at_300_K": 0.0077, "coefficient_at_300_K_cm³_per_s": 6e-13, "cross_section_cm²": {"150 K": 5e-21, "450 K": 6.7e-20}, "its_activation_energy_near_300_K_eV": 0.06}}, "hole_capture": {"reaction": "Ge_Al–v_N(-2) + h⁺ → Ge_Al–v_N(-1)", "centre": "attractive", "energy_released_eV": {"HSE06": 4.18, "DD-r²SCAN": 4.68, "HISS": 4.61, "r²SCAN": 3.64}, "barrier_rests_on_an_extended_curve_in": "HSE06, DD-r²SCAN, HISS and r²SCAN", "barrier_on_the_curves_eV": {"HSE06": "over 2.5", "DD-r²SCAN": "over 2.5", "HISS": "over 2.5"}, "Marcus's_barrier_eV": {"HSE06": "over 2.5", "DD-r²SCAN": "over 2.5", "HISS": "over 2.5", "r²SCAN": 1.9}, "emitted_light_eV": {"HSE06": 3.25, "DD-r²SCAN": 3.69, "HISS": 3.59, "r²SCAN": 2.71}, "its_width_at_0_K_eV": {"HSE06": 0.47, "DD-r²SCAN": 0.47, "HISS": 0.47, "r²SCAN": 0.46}, "absorbed_light_that_frees_the_carrier_eV": {"HSE06": 5.16, "DD-r²SCAN": 5.75, "HISS": 5.74, "r²SCAN": 4.61}, "doubts_on_the_cross_section": "In HSE06 the capture releases over three times its relaxation energy, where one vibration gives far too little, and other routes usually take over. The coupling along the line is very weak, as it is where symmetry forbids it, so other vibrations, or a band just past the edge, may carry the capture. An attractive centre often captures much faster through its hydrogen-like states.", "direct_multiphonon_cross_section_at_300_K_cm²": {"HSE06": "under 1e-24", "DD-r²SCAN": "under 1e-24", "HISS": "under 1e-24", "r²SCAN": "under 1e-24"}, "in_HSE06": {"coupling_eV_per_u½Å": 0.0028, "coupling_taken_at": "Ge_Al–v_N(-1)", "Sommerfeld_factor_at_300_K": 32.0}}, "agreement_between_methods": {"the_level_lies": {"in the gap's upper half": "HSE06, DD-r²SCAN, HISS and r²SCAN"}, "the_lower_barrier_on_the_curves_is": {"the electron's": "HSE06, DD-r²SCAN, HISS and r²SCAN"}, "the_electron's_capture_is": {"inverted": "HSE06, DD-r²SCAN, HISS and r²SCAN"}, "the_hole's_capture_is": {"inverted": "HSE06, DD-r²SCAN, HISS and r²SCAN"}, "range_of_λ_among_the_hybrids_as_percent_of_its_mean": 12}, "atoms_in_HSE06": {"orbital_that_takes_the_carrier": "By Löwdin's projections at x = 0.5 and one k-point, which can make like atoms differ, it has 32% on Ge1 (mostly p), 14% on Al1 (mostly p), 13% on Al2 (mostly p), 10% on N2 (mostly p) and 6% on N1 (mostly p), and 2% on the half of the atoms that is furthest from the defect.", "bonds_and_near_distances_that_change_most_Å_from_-1_to_-2": ["N2–Ge1 2.199 → 2.679", "Al2–Ge1 2.583 → 2.371", "Al1–Ge1 2.578 → 2.438", "N1–Ge1 2.167 → 2.266", "N2–Al4 1.892 → 1.808", "Al3–Ge1 2.463 → 2.397"], "columns": "atom | place at x = 0, in Å from the defect's middle | move to x = 1, in Å | moments at x = 0 and 1, in μB | Bader charges likewise", "nearest_atoms": ["Ge1 | 0.47 0.27 0.10 | -0.27 -0.03 0.03 | 0.28 0.00 | -0.78 -1.45", "Al1 | -0.38 -2.11 0.60 | 0.08 0.01 -0.02 | 0.13 0.00 | 2.33 2.35", "Al2 | -2.02 0.72 0.61 | -0.04 0.08 -0.01 | 0.13 0.00 | 2.33 2.36", "Al3 | -0.34 -0.20 -2.17 | -0.04 0.00 0.03 | 0.03 0.00 | 2.35 2.36", "N1 | 1.03 2.35 -0.13 | 0.00 -0.02 0.02 | 0.06 0.00 | -2.25 -2.26", "N2 | 2.58 -0.29 -0.14 | 0.21 -0.06 -0.03 | 0.07 0.00 | -2.25 -2.36", "N3 | 1.09 0.63 2.65 | 0.01 0.01 0.15 | 0.00 0.00 | -2.38 -2.41", "Al4 | 4.12 0.61 0.49 | 0.06 -0.02 -0.01 | 0.01 0.00 | 2.48 2.48"]}, "curves_in_HSE06": {"columns": "x | Q in u½Å | the cell's energy in eV above its own minimum, of Ge_Al–v_N(-1) | of Ge_Al–v_N(-2). Brackets mark a point that the curve leaves out, as one charge's electrons are changing their state there or before it, and a dash one that wasn't obtained.", "points": ["-1.26 | -3.71 | 2.690 | –", "-1.02 | -3.01 | 1.481 | (3.487)", "-0.75 | -2.22 | 0.670 | 2.434", "-0.42 | -1.24 | 0.176 | 1.550", "0.00 | 0.00 | 0.000 | 0.779", "0.25 | 0.74 | 0.051 | 0.446", "0.50 | 1.47 | 0.194 | 0.202", "0.75 | 2.21 | 0.424 | 0.052", "1.00 | 2.95 | 0.736 | 0.000", "1.41 | 4.17 | 1.413 | 0.148", "1.83 | 5.40 | (2.287) | 0.608", "2.25 | 6.63 | – | 1.409", "2.68 | 7.91 | – | 2.612"]}, "host_crystal": {"primitive_cell_Å": ["3.1071 0.0000 0.0000", "-1.5536 2.6908 0.0000", "0.0000 0.0000 4.9789"], "supercell_matrix": [[-4, 0, 0], [1, -2, 2], [2, 5, 0]], "nearest_image_Å": 12.4, "means_over_directions_in_r²SCAN": {"optical_permittivity": 4.24, "static_permittivity": 8.23, "mean_longitudinal_optical_phonon_meV": 113}, "masses_of_one_band_and_valley_in_HSE06": {"electron": {"density_of_states": 0.3, "harmonic_mean": 0.3}, "hole": {"density_of_states": 1.6, "harmonic_mean": 0.64}}}, "notes_on_the_results": {"notes_with_values_in_HSE06_unless_they_name_another_method": ["This Ge_Al–v_N(-1) lies 0.51 eV above the lowest that was found at that charge, and so is metastable. The level between the two charges' lowest states is at 4.69 eV from the valence band's edge.", "Ge_Al–v_N(-1) is never the lowest charge (a negative U), by at least 0.02 eV: 0 and -2 are equal at 4.71 eV from the valence band's edge.", "At the other charge's structure Ge_Al–v_N(-2) has a lower electronic state than the one whose values are given: by 0.07 eV in DD-r²SCAN (net spin 0 μB)."]}, "run_times": ["HSE06 relaxation and search for lower electronic states in our DFT code, 4 runs (159 atoms): 18 to 23 s each on one H100.", "HSE06 in our DFT code: both charges' relaxations, the points of both curves, and the searches for lower electronic states (159 atoms): 124 s on one H100.", "HSE06 relaxation of the perfect supercell, and band edges in the primitive cell, in our DFT code (160 atoms): 16 s on one H200.", "HSE06 electron–phonon couplings with the band edges in our DFT code (159 atoms): 82 s on one H100.", "DD-r²SCAN in our DFT code: both charges' relaxations, the points of both curves, and the searches for lower electronic states (159 atoms): 184 s on one H100.", "DD-r²SCAN relaxation of the perfect supercell, and band edges in the primitive cell, in our DFT code (160 atoms): 17 s on one H200.", "HISS in our DFT code: both charges' relaxations, the points of both curves, and the searches for lower electronic states (159 atoms): 191 s on one H100.", "HISS relaxation of the perfect supercell, and band edges in the primitive cell, in our DFT code (160 atoms): 34 s on one H200.", "r²SCAN in our DFT code: both charges' relaxations, the points of both curves, and the searches for lower electronic states (159 atoms): 669 s on 32 vCPUs (AMD EPYC 9755).", "r²SCAN relaxation of the perfect supercell, and band edges in the primitive cell, in our DFT code (160 atoms): 12 s on one H200."]}